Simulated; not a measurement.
{"material": "amorphous SiO₂/largely crystalline HfO₂ with an oxide layer of 50% Ge and 50% Nb", "family": "dipole layers between amorphous silica and largely crystalline hafnia", "design": {"dopant": "Nb", "codopant": "Ge", "share": 50}, "added_cations_1e14_per_cm2": {"Ge": 3.63, "Nb": 3.63}, "method": "Learned potentials made this structure. NEP89 quenched the two films, and PET-MAD relaxed them, and then, with every mass set to 25 u, melted the middle of the stack at 5000 K, held it at 3200 K for 4.5 ps, cooled it to 1400 K in 9 ps and then to 100 K, and relaxed it. r²SCAN at 500 eV (PAW, Γ point, dipole correction) then relaxed it for up to 12 steps, towards 0.12 eV/Å. Atoms tagged 0 stayed where the potentials put them, and those tagged 2 moved as one body. The undoped stacks' and crystalline oxides' values were calculated beforehand in the DFT code, with the same PAW files. A threshold shift is the vacuum step of a blank, which is the same stack with a layer of HfO₂, less this stack's.", "check_against_measurements": "This method missed its check: for six elements, differences between mean shifts were 0.32 V off, where 0.25 was allowed and predicting no change gives 0.44. That supports a large change's direction, and not its size. The other quantities are unchecked. No measured shift was compared for Ge. No measured shift was compared for Nb.", "limits": "There is no silicon channel, gate metal or fixed charge, and the layer was put at the interface by hand. The potentials have no explicit long-range electrostatics. PET-MAD's energies favour large dipoles more than r²SCAN's do, so it probably exaggerates differences between layers. The slab's free faces can set its gap. The melt's height is fixed by an assumed volume for each oxide, which the added thickness mostly repeats.", "note": "This is one small glass. Its step scatters from glass to glass by 0.6 to 1.2 V, depending on the layer, so only the mean of many is a prediction. A state's shares are as the DFT code divides it among the atoms, and another division would give other shares.", "zero_of_the_shifts": "The blank only adds HfO₂ to HfO₂, which should shift nothing, yet its vacuum step lies 0.26 ± 0.05 V from that of the stack with no layer, for an unknown cause. So the zero of these shifts is unsure by about that much, and those from the blank were mostly more negative than the measured ones. This layer's mean shift is negative from the blank and positive from the stack with no layer, so the calculation doesn't show which way it moves a threshold.", "threshold_shift_of_all_cells_V": {"mean": -0.135, "standard_error": 0.064, "cells": 125, "mean_from_the_stack_with_no_layer": 0.124}, "r2SCAN": {"vacuum_step_hafnia_less_silica_eV": -1.295, "slab_gap_eV": 3.333, "highest_filled_state_shares": {"Si": 0.0, "O": 0.95, "Hf": 0.05, "Ge": 0.0, "Nb": 0.0}, "lowest_empty_state_shares": {"Si": 0.01, "O": 0.31, "Hf": 0.03, "Ge": 0.04, "Nb": 0.61}, "threshold_shift_V": -0.637, "largest_force_left_eV_per_angstrom": 0.076, "dopants": {"Ge": {"effective_coordination_number": 4.17, "oxygen_bond_angstrom": 1.783, "share_of_its_oxygens_on_Si": 0.06, "share_of_its_oxygens_on_Hf": 0.56}, "Nb": {"effective_coordination_number": 4.25, "oxygen_bond_angstrom": 1.897, "share_of_its_oxygens_on_Si": 0.05, "share_of_its_oxygens_on_Hf": 0.6}}, "Si_O_Si_bridges": 47, "oxygens_on_one_Si": 2, "O_O_bonds": 0}, "structure_from_the_learned_potentials": {"cell_angstrom": [10.5, 10.5, 30.0], "elements": "Si O O O O Si Si O O O Si O Si O O Si Si O Si Si O O O O O O O Si O O Si O O O O O O O Si O Si Si O O Si O Si O O O O Si O O O O Si O O O Si O O Si O O Si O O Si Si Si O Hf Hf O O O O O O O O Hf O Hf O O O O O Hf O Hf O Hf O O O O O Hf Hf O O Hf Hf O O O O O Hf Hf O O O O Hf Hf O O O O Hf Hf O O O O Hf Hf O O Hf Hf O Hf Hf O O O Hf O O O O O O O O O Ge O O Nb Ge O Nb O O Nb O Ge O Ge O O Nb O", "tags": "00000101101101110010101010110010110000110110010101101101111000011010010022122212111111222121212112212111221211122211112212211211122222211221221111111111111111111111111111", "positions_angstrom": [[2.89, 8.423, 6.044], [7.888, 6.806, 6.392], [8.286, 2.009, 7.37], [9.665, 8.575, 5.896], [4.387, 8.602, 5.468], [9.495, 1.41, 12.792], [6.776, 9.222, 8.925], [4.154, 3.341, 10.075], [0.532, 5.508, 13.134], [8.072, 8.752, 8.061], [0.362, 9.421, 12.465], [0.137, 5.396, 10.523], [1.938, 3.24, 7.111], [7.342, 10.482, 9.773], [8.549, 6.048, 13.473], [9.117, 5.761, 10.153], [1.843, 8.073, 8.585], [3.144, 2.26, 6.631], [7.843, 6.391, 12.019], [1.388, 6.0, 6.585], [6.121, 1.938, 10.818], [4.971, 0.527, 5.878], [1.912, 8.965, 12.611], [1.742, 9.541, 5.686], [7.966, 5.001, 11.112], [8.966, 5.626, 8.58], [8.743, 7.201, 10.877], [10.076, 6.67, 13.779], [0.643, 9.047, 8.044], [0.4, 2.81, 6.806], [0.451, 1.06, 10.356], [2.182, 4.626, 6.348], [4.211, 8.19, 11.838], [9.33, 2.451, 14.038], [7.006, 9.18, 5.633], [5.868, 2.868, 6.323], [1.496, 6.551, 8.117], [10.315, 5.756, 6.288], [2.672, 7.978, 11.577], [6.126, 8.174, 9.97], [8.16, 8.385, 6.467], [6.904, 0.588, 11.216], [8.057, 0.943, 12.267], [10.125, 0.452, 6.416], [8.85, 5.644, 6.957], [2.031, 1.507, 10.322], [0.329, 9.528, 6.506], [2.198, 8.366, 10.091], [4.987, 1.571, 8.382], [10.244, 2.024, 11.483], [2.384, 6.409, 11.684], [9.874, 1.693, 7.388], [0.193, 10.042, 10.939], [6.081, 9.904, 11.964], [2.157, 7.042, 5.608], [6.496, 7.188, 12.343], [5.749, 8.38, 11.533], [1.991, 3.884, 11.402], [0.175, 9.588, 18.517], [5.635, 9.435, 7.798], [4.702, 1.822, 6.79], [6.578, 3.609, 8.684], [3.113, 8.473, 7.661], [1.244, 5.276, 11.698], [8.138, 6.262, 20.271], [1.97, 3.516, 8.696], [2.559, 3.055, 10.133], [10.328, 1.296, 8.872], [8.047, 4.34, 6.492], [5.501, 2.647, 9.504], [7.188, 3.207, 7.214], [5.518, 9.542, 6.185], [3.401, 2.262, 22.704], [10.4, 0.792, 24.097], [10.373, 5.854, 17.04], [6.896, 2.262, 22.709], [5.145, 4.749, 24.474], [5.151, 7.19, 24.525], [5.162, 8.894, 20.86], [5.152, 9.999, 24.47], [7.74, 0.426, 18.008], [5.078, 3.723, 20.805], [5.519, 6.277, 20.511], [3.578, 10.184, 20.355], [10.241, 1.877, 16.916], [10.299, 4.973, 20.433], [10.397, 4.79, 22.517], [10.395, 7.513, 22.712], [10.405, 10.041, 22.513], [9.914, 1.459, 19.654], [1.653, 9.996, 24.468], [3.423, 5.427, 17.267], [3.398, 4.79, 22.518], [3.692, 5.326, 20.504], [10.398, 2.264, 22.711], [6.944, 4.686, 20.436], [1.588, 8.709, 20.664], [3.398, 7.511, 22.714], [8.646, 4.749, 24.472], [8.684, 8.954, 20.801], [6.902, 7.509, 22.706], [1.269, 2.443, 19.108], [6.57, 6.496, 16.983], [3.155, 6.658, 18.962], [1.652, 1.938, 24.52], [3.401, 0.792, 24.095], [5.0, 2.792, 18.714], [8.644, 7.194, 24.532], [1.34, 7.585, 17.364], [1.542, 2.472, 14.79], [8.693, 3.757, 20.959], [3.404, 10.036, 22.513], [6.899, 6.043, 24.101], [8.647, 3.379, 22.999], [6.977, 3.11, 19.07], [3.317, 9.257, 18.597], [4.259, 1.322, 14.614], [10.19, 3.867, 18.706], [6.897, 0.794, 24.1], [8.648, 8.629, 22.997], [6.88, 8.197, 18.269], [1.646, 4.746, 24.473], [8.652, 10.002, 24.465], [8.349, 5.796, 17.264], [8.616, 2.182, 18.254], [1.648, 8.627, 22.996], [3.265, 3.971, 18.957], [1.788, 0.784, 20.209], [1.94, 9.77, 16.058], [5.146, 1.942, 24.527], [5.147, 3.381, 22.999], [5.151, 8.627, 22.998], [1.642, 7.188, 24.526], [6.899, 10.039, 22.516], [10.394, 6.042, 24.102], [6.94, 7.945, 20.238], [1.69, 6.039, 20.816], [1.649, 3.38, 22.997], [3.395, 6.041, 24.104], [5.239, 2.15, 16.801], [8.646, 1.942, 24.526], [6.899, 4.787, 22.518], [10.4, 10.136, 20.339], [7.795, 3.046, 16.512], [6.987, 8.035, 15.729], [9.382, 9.333, 16.247], [1.557, 4.837, 17.004], [3.734, 4.081, 15.725], [9.806, 4.379, 15.514], [2.6, 1.938, 17.523], [6.506, 5.34, 15.287], [7.127, 0.377, 15.252], [0.51, 9.118, 16.888], [10.362, 0.159, 13.395], [10.077, 8.081, 12.94], [3.584, 8.939, 16.822], [5.897, 1.608, 15.23], [1.337, 3.507, 20.795], [7.772, 4.082, 15.044], [10.479, 6.553, 19.078], [4.238, 7.159, 16.486], [3.151, 2.367, 15.79], [10.368, 6.937, 15.314], [1.559, 7.305, 19.489], [4.602, 1.172, 19.701], [10.458, 2.742, 15.433], [5.374, 5.066, 17.96], [5.073, 9.847, 16.534], [7.521, 9.585, 16.588], [6.584, 2.858, 14.179]]}, "structure_after_r2SCAN": {"cell_angstrom": [10.5, 10.5, 30.0], "elements": "Si O O O O Si Si O O O Si O Si O O Si Si O Si Si O O O O O O O Si O O Si O O O O O O O Si O Si Si O O Si O Si O O O O Si O O O O Si O O O Si O O Si O O Si O O Si Si Si O Hf Hf O O O O O O O O Hf O Hf O O O O O Hf O Hf O Hf O O O O O Hf Hf O O Hf Hf O O O O O Hf Hf O O O O Hf Hf O O O O Hf Hf O O O O Hf Hf O O Hf Hf O Hf Hf O O O Hf O O O O O O O O O Ge O O Nb Ge O Nb O O Nb O Ge O Ge O O Nb O", "tags": "00000101101101110010101010110010110000110110010101101101111000011010010022122212111111222121212112212111221211122211112212211211122222211221221111111111111111111111111111", "positions_angstrom": [[2.89, 8.423, 6.044], [7.888, 6.806, 6.392], [8.286, 2.009, 7.37], [9.665, 8.575, 5.896], [4.387, 8.602, 5.468], [9.52, 1.477, 12.792], [6.776, 9.222, 8.925], [4.164, 3.368, 10.065], [0.495, 5.571, 13.106], [8.072, 8.752, 8.061], [0.38, 9.486, 12.409], [0.174, 5.492, 10.504], [1.938, 3.24, 7.111], [7.342, 10.488, 9.763], [8.52, 6.193, 13.466], [9.14, 5.794, 10.144], [1.843, 8.073, 8.585], [3.144, 2.26, 6.631], [7.823, 6.425, 11.97], [1.388, 6.0, 6.585], [6.104, 1.928, 10.818], [4.971, 0.527, 5.878], [1.927, 9.033, 12.6], [1.742, 9.541, 5.686], [8.032, 5.013, 11.132], [8.966, 5.626, 8.58], [8.696, 7.237, 10.82], [10.09, 6.79, 13.706], [0.643, 9.047, 8.044], [0.4, 2.81, 6.806], [0.467, 1.108, 10.347], [2.182, 4.626, 6.348], [4.21, 8.267, 11.829], [9.346, 2.505, 14.016], [7.006, 9.18, 5.633], [5.868, 2.868, 6.323], [1.496, 6.551, 8.117], [10.315, 5.756, 6.288], [2.678, 8.022, 11.583], [6.111, 8.183, 9.962], [8.16, 8.385, 6.467], [6.934, 0.601, 11.213], [8.091, 1.0, 12.234], [10.125, 0.452, 6.416], [8.85, 5.644, 6.957], [2.05, 1.54, 10.328], [0.329, 9.528, 6.506], [2.186, 8.356, 10.092], [4.987, 1.571, 8.382], [10.268, 2.076, 11.468], [2.408, 6.455, 11.738], [9.874, 1.693, 7.388], [0.222, 10.085, 10.89], [6.151, 9.898, 11.975], [2.157, 7.042, 5.608], [6.457, 7.167, 12.303], [5.749, 8.401, 11.525], [2.002, 3.938, 11.393], [-0.082, 10.162, 18.316], [5.635, 9.435, 7.798], [4.702, 1.822, 6.79], [6.578, 3.609, 8.684], [3.113, 8.473, 7.661], [1.26, 5.331, 11.695], [7.789, 6.833, 19.899], [1.97, 3.516, 8.696], [2.572, 3.084, 10.137], [10.328, 1.296, 8.872], [8.047, 4.34, 6.492], [5.501, 2.648, 9.503], [7.188, 3.207, 7.214], [5.518, 9.542, 6.185], [3.138, 2.861, 22.503], [10.137, 1.391, 23.896], [10.19, 6.224, 16.97], [6.634, 2.861, 22.508], [4.883, 5.348, 24.273], [4.889, 7.79, 24.324], [4.902, 9.471, 20.663], [4.89, 10.598, 24.269], [7.569, 0.906, 17.832], [4.814, 4.286, 20.619], [5.237, 6.863, 20.389], [3.334, 10.748, 20.158], [10.237, 2.374, 16.96], [10.072, 5.489, 20.242], [10.135, 5.389, 22.316], [10.132, 8.112, 22.511], [10.143, 10.64, 22.312], [9.681, 2.048, 19.53], [1.39, 10.595, 24.267], [3.235, 5.971, 17.14], [3.135, 5.39, 22.318], [3.446, 5.916, 20.335], [10.136, 2.864, 22.51], [6.655, 5.254, 20.216], [1.334, 9.289, 20.45], [3.136, 8.11, 22.514], [8.384, 5.348, 24.272], [8.422, 9.519, 20.601], [6.64, 8.108, 22.505], [1.051, 2.999, 18.792], [6.29, 7.071, 16.757], [2.925, 7.23, 18.8], [1.39, 2.537, 24.32], [3.138, 1.391, 23.894], [4.713, 3.301, 18.555], [8.382, 7.793, 24.331], [1.109, 8.097, 17.284], [1.45, 2.878, 14.739], [8.419, 4.359, 20.76], [3.142, 10.635, 22.313], [6.636, 6.642, 23.9], [8.384, 3.978, 22.798], [6.706, 3.617, 18.907], [3.131, 9.817, 18.395], [4.288, 2.021, 14.372], [9.848, 4.476, 18.46], [6.635, 1.393, 23.899], [8.385, 9.228, 22.796], [6.659, 8.743, 18.045], [1.383, 5.345, 24.272], [8.39, 10.601, 24.264], [8.082, 6.157, 16.762], [8.346, 2.7, 18.144], [1.385, 9.226, 22.796], [3.05, 4.544, 18.806], [1.575, 1.367, 19.895], [1.74, 10.238, 15.884], [4.884, 2.542, 24.326], [4.885, 3.981, 22.798], [4.889, 9.226, 22.797], [1.38, 7.787, 24.326], [6.636, 10.638, 22.315], [10.131, 6.641, 23.902], [6.675, 8.525, 20.033], [1.431, 6.624, 20.636], [1.387, 3.979, 22.796], [3.133, 6.64, 23.903], [5.133, 2.761, 16.613], [8.384, 2.541, 24.325], [6.637, 5.386, 22.317], [10.145, 10.718, 20.133], [7.699, 3.442, 16.36], [6.75, 8.575, 15.503], [9.187, 9.748, 16.04], [1.381, 5.279, 16.993], [3.547, 4.694, 15.555], [9.735, 4.726, 15.4], [2.637, 2.515, 17.383], [6.17, 5.868, 15.138], [6.985, 0.924, 15.083], [0.302, 9.623, 16.725], [10.378, 0.198, 13.353], [10.09, 8.12, 12.764], [3.419, 9.496, 16.634], [5.911, 2.294, 15.066], [1.054, 4.067, 20.528], [7.658, 4.801, 15.097], [10.195, 7.083, 18.918], [4.069, 7.698, 16.339], [3.13, 2.932, 15.595], [10.363, 7.231, 15.198], [1.299, 7.864, 19.288], [4.446, 1.686, 19.569], [10.336, 3.069, 15.36], [5.171, 5.651, 17.859], [4.895, 10.408, 16.343], [7.321, 10.104, 16.396], [6.652, 3.532, 14.057]]}, "run_times": ["melt and quench of 2 cells with the learned potential PET-MAD, 64 runs (170 atoms): 2,487 to 5,472 s each on 4 vCPUs (AMD EPYC, Intel Xeon).", "r²SCAN relaxation, 128 runs (170 atoms): 121 to 1,749 s each on 16 vCPUs (AMD EPYC, Intel Xeon).", "HSE06 single point, 4 runs (170 atoms): 461 to 986 s each on 16 vCPUs (AMD EPYC, Intel Xeon)."]}